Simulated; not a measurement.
{"material": "amorphous La₄₅Hf₂₇Si₂₀Al₈ oxide", "family": "amorphous high-κ oxides", "design": {"base": "La", "second": "Si", "second_percent": 20, "third": "Al", "third_percent": 8, "fourth": "Hf", "fourth_percent": 27, "nitrogen": 0}, "nominal_atomic_percent": {"Al": 2.93, "Hf": 9.87, "La": 16.45, "O": 63.44, "Si": 7.31}, "method": "One cell of this glass, which learned potentials quenched from the melt and DFT then relaxed. One cell's values scatter about the glass's. Springs kept the hot anions from pairing. So fast a quench leaves more disorder than a real glass has, and the composition may really crystallise or unmix. VASP then calculated the cells in r²SCAN+rVV10 at one k-point, without spin. A cell counts as relaxed if no force is over 0.15 eV/Å. A learned potential proposes how the ions follow a strain or a field, and directions in which it slides are pinned. That can leave one cell's modulus a fifth too high. The moduli are Voigt's averages, an upper bound. Neighbours are counted within 1.32 times the cation's usual distance to its three nearest anions, and their means are over the cations. The mean bond length averages each kind of bond's median. The formation energy is from the elements' crystals and molecules, whose runs had their own cutoff and k-meshes, with no correction. The electrons' responses are plain r²SCAN's. The spectrum is of independent electrons on a finer mesh, with the empty bands raised by HSE06's shift. Tauc's line is fitted where α is 30,000 to 200,000 per cm, and no gap is given where it ends well below the cells' lowest transitions. The index is at 633 nm, from ε∞ in a finite field, with that spectrum's dispersion.", "check_against_measurements": {"summary": "Against measurements on dense films and bulk glasses of oxides and oxynitrides, this method's mean error, and its root-mean-square error in a change, were: density 1% low and 5% (45 cases); Young's modulus 18% low and 21% (29 cases); index 1% high and 3% (34 cases); dielectric constant κ 3% low and 37% (76 cases); Tauc gap 13% low and 23% (31 cases, and 1 with no value). Over amorphous materials of all sorts, they were 1% high and 2% for 50 bond lengths, and 1% high and 13% for 53 coordination numbers. No formation energy or thermal conductivity was compared.", "properties": {"density": {"bar": "met", "least_change_taken_as_resolved": "12%"}, "Young's modulus": {"bar": "missed, with an error in a change of 21% (23% among films), against a bar of 11% and 64% for predicting no change", "least_change_taken_as_resolved": "26%"}, "refractive index": {"bar": "missed, with an error in a change of 4.1% among films, against a bar of 3.5% and 19% for predicting no change", "least_change_taken_as_resolved": "7%"}, "dielectric constant κ": {"bar": "missed, with an error in a change of 37% (45% among films), against a bar of 15% and 90% for predicting no change", "least_change_taken_as_resolved": "57%"}, "Tauc gap": {"bar": "missed, with an error in a change of 23%, against a bar of 9% and 39% for predicting no change", "least_change_taken_as_resolved": "26%"}, "mean bond length": {"bar": "missed, with an error in a change of 2.7% among films, against a bar of 2% and 22% for predicting no change", "least_change_taken_as_resolved": "4%"}, "mean coordination number": {"bar": "missed, with an error in a change of 13% (15% among films), against a bar of 10% and 69% for predicting no change", "least_change_taken_as_resolved": "17%"}}}, "known_limit": "In the comparison with measurements, five of nine films with much La or Zr had a calculated κ of 1.6 to 1.8 times the measured one, though two of LaLuO₃ had a third too little. So a rise in κ that comes from adding either may not be real.", "atoms_in_the_cell": {"Al": 3, "Hf": 10, "La": 17, "O": 64, "Si": 7}, "density_g_per_cm3": 6.138, "youngs_modulus_gpa": 95.741, "mean_coordination": 6.027, "mean_bond_length_angstrom": 2.25, "formation_energy_ev_per_atom": -3.595, "static_dielectric_constant": 17.067, "refractive_index": 1.923, "tauc_gap_ev": 5.761, "bulk_modulus_gpa": 86.083, "shear_modulus_gpa": 36.414, "electronic_dielectric_constant": 3.607, "hse06_gap_between_levels_at_gamma_ev": 5.445, "failures": [], "structure_from_the_learned_potential": {"cubic_cell_side_angstrom": 11.42, "positions_angstrom": {"Al": [[7.315, 0.436, 3.204], [8.059, 10.504, 10.75], [11.073, 4.885, 3.223]], "Hf": [[1.748, 5.58, 9.796], [1.314, 3.185, 0.66], [4.273, 1.042, 2.372], [7.416, 5.723, 11.092], [10.246, 4.499, 10.287], [8.173, 0.866, 6.7], [3.793, 2.269, 9.952], [2.305, 5.861, 3.341], [8.613, 6.994, 4.283], [5.676, 11.068, 8.322]], "La": [[0.119, 10.194, 6.939], [7.963, 8.36, 7.89], [5.387, 6.125, 5.315], [5.437, 8.437, 2.109], [7.468, 3.825, 3.451], [1.334, 2.479, 4.652], [0.285, 6.437, 6.691], [7.084, 2.112, 11.296], [5.085, 2.124, 5.616], [2.422, 10.594, 10.668], [6.786, 4.085, 8.098], [0.387, 8.594, 2.854], [4.49, 7.363, 9.1], [10.85, 8.169, 10.181], [10.921, 1.022, 9.68], [4.56, 4.666, 1.14], [10.121, 1.155, 1.863]], "O": [[10.754, 2.729, 11.371], [0.556, 11.354, 3.364], [5.769, 9.121, 8.727], [3.899, 8.792, 0.021], [6.45, 1.523, 7.576], [11.241, 3.24, 2.549], [1.966, 4.807, 7.876], [6.402, 4.003, 5.655], [4.569, 1.771, 0.524], [7.866, 1.769, 2.16], [4.067, 0.312, 9.425], [10.427, 7.928, 4.641], [2.366, 4.31, 2.017], [9.988, 5.021, 6.771], [3.734, 2.779, 7.96], [1.717, 0.589, 6.375], [10.532, 8.262, 7.7], [3.385, 0.748, 4.403], [0.571, 11.397, 0.79], [4.565, 8.411, 4.293], [2.1, 1.724, 2.141], [7.467, 1.125, 4.823], [8.257, 3.971, 10.102], [5.778, 11.177, 2.703], [2.486, 9.751, 5.475], [2.162, 7.307, 4.896], [1.85, 1.646, 10.599], [8.712, 10.796, 2.901], [9.932, 0.249, 7.5], [4.374, 11.275, 6.622], [10.019, 9.004, 1.425], [9.445, 5.218, 3.72], [0.544, 4.935, 11.35], [2.035, 7.401, 9.066], [6.855, 6.29, 9.219], [2.832, 3.932, 10.712], [2.804, 7.606, 2.164], [11.223, 5.913, 9.167], [6.934, 6.018, 3.586], [10.72, 3.246, 8.649], [6.808, 0.044, 9.985], [5.171, 2.593, 3.214], [10.969, 2.628, 5.976], [7.862, 8.357, 2.951], [0.903, 4.839, 4.531], [1.283, 8.498, 0.281], [7.596, 7.109, 5.957], [2.907, 10.773, 1.875], [8.886, 9.297, 9.829], [5.533, 3.36, 10.024], [8.652, 2.809, 7.184], [3.308, 3.9, 5.69], [4.581, 5.245, 7.652], [0.585, 10.378, 9.205], [0.413, 6.333, 2.506], [7.478, 9.703, 0.812], [9.135, 0.442, 11.205], [5.886, 6.7, 0.554], [3.986, 7.827, 6.746], [3.06, 6.374, 11.254], [4.28, 5.645, 3.279], [9.322, 6.205, 11.13], [6.95, 4.237, 1.051], [7.362, 10.515, 7.128]], "Si": [[3.361, 8.35, 5.368], [2.718, 7.793, 0.552], [3.357, 4.216, 7.287], [1.528, 0.174, 2.094], [3.015, 11.288, 5.752], [8.582, 9.435, 1.983], [10.153, 3.449, 7.091]]}}, "structure_relaxed_by_dft": {"cubic_cell_side_angstrom": 11.38, "positions_angstrom": {"Al": [[7.275, 0.439, 3.192], [8.015, 10.474, 10.707], [11.03, 4.865, 3.215]], "Hf": [[1.753, 5.564, 9.772], [1.311, 3.166, 0.653], [4.249, 1.022, 2.345], [7.408, 5.695, 11.037], [10.226, 4.484, 10.253], [8.121, 0.854, 6.665], [3.771, 2.256, 9.886], [2.312, 5.817, 3.362], [8.587, 6.967, 4.282], [5.645, 11.018, 8.271]], "La": [[0.093, 10.144, 6.88], [7.94, 8.326, 7.873], [5.367, 6.127, 5.301], [5.443, 8.357, 2.126], [7.439, 3.823, 3.425], [1.303, 2.46, 4.609], [0.272, 6.397, 6.659], [7.051, 2.101, 11.244], [5.052, 2.13, 5.579], [2.429, 10.545, 10.626], [6.762, 4.081, 8.057], [0.417, 8.571, 2.864], [4.517, 7.33, 9.138], [10.834, 8.146, 10.152], [10.887, 1.001, 9.636], [4.544, 4.614, 1.134], [10.08, 1.149, 1.833]], "O": [[10.72, 2.72, 11.331], [0.531, 11.325, 3.345], [5.771, 9.098, 8.767], [3.893, 8.755, 0.042], [6.405, 1.511, 7.54], [11.194, 3.219, 2.542], [1.957, 4.799, 7.847], [6.387, 3.999, 5.623], [4.544, 1.751, 0.489], [7.827, 1.763, 2.143], [4.038, 0.302, 9.362], [10.407, 7.902, 4.653], [2.358, 4.264, 2.046], [9.914, 4.993, 6.768], [3.735, 2.776, 7.886], [1.691, 0.602, 6.34], [10.484, 8.219, 7.668], [3.358, 0.756, 4.365], [0.564, 11.361, 0.756], [4.564, 8.39, 4.304], [2.097, 1.707, 2.112], [7.412, 1.152, 4.8], [8.236, 3.956, 10.056], [5.749, 11.124, 2.692], [2.448, 9.717, 5.423], [2.201, 7.236, 4.942], [1.847, 1.635, 10.531], [8.688, 10.777, 2.925], [9.882, 0.23, 7.459], [4.344, 11.223, 6.582], [10.014, 9.007, 1.433], [9.405, 5.198, 3.702], [0.552, 4.925, 11.325], [2.046, 7.401, 9.088], [6.862, 6.281, 9.157], [2.821, 3.915, 10.677], [2.796, 7.577, 2.2], [11.197, 5.902, 9.142], [6.902, 6.042, 3.554], [10.72, 3.236, 8.616], [6.781, 0.066, 9.93], [5.145, 2.583, 3.172], [10.884, 2.602, 5.928], [7.861, 8.34, 2.96], [0.87, 4.818, 4.544], [1.274, 8.463, 0.319], [7.571, 7.065, 5.958], [2.885, 10.705, 1.878], [8.867, 9.281, 9.798], [5.499, 3.384, 9.987], [8.612, 2.767, 7.223], [3.293, 3.939, 5.623], [4.561, 5.252, 7.62], [0.6, 10.331, 9.16], [0.433, 6.299, 2.515], [7.458, 9.685, 0.821], [9.089, 0.458, 11.152], [5.855, 6.67, 0.489], [4.003, 7.866, 6.781], [3.05, 6.332, 11.256], [4.295, 5.651, 3.235], [9.307, 6.186, 11.106], [6.943, 4.23, 1.054], [7.309, 10.456, 7.062]], "Si": [[3.365, 8.334, 5.39], [2.713, 7.757, 0.584], [3.343, 4.222, 7.233], [1.511, 0.162, 2.073], [2.984, 11.254, 5.714], [8.57, 9.424, 1.99], [10.105, 3.419, 7.075]]}}, "run_times": ["melt and quench on the learned potential PET-MAD-S 1.6 (with VASP's single points, to correct its pressure), 6 runs (96 to 104 atoms): 7,924 to 13,511 s each on 4 vCPUs (AMD EPYC).", "r²SCAN+rVV10 relaxation in VASP, 6 runs (96 to 104 atoms): 446 to 2,473 s each on 16 vCPUs (AMD EPYC, Intel Xeon).", "r²SCAN response to a field in VASP, 4 runs (101 to 104 atoms): 1,740 to 4,808 s each on 16 vCPUs (AMD EPYC, Intel Xeon).", "r²SCAN+rVV10 force constants in VASP, 4 runs (101 to 104 atoms): 623 to 1,380 s each on 16 vCPUs (AMD EPYC, Intel Xeon).", "r²SCAN+rVV10 elastic constants in VASP, 6 runs (96 to 104 atoms): 1,791 to 3,587 s each on 16 vCPUs (AMD EPYC, Intel Xeon).", "HSE06 levels in VASP, 4 runs (101 to 104 atoms): 437 to 583 s each on 16 vCPUs (AMD EPYC).", "r²SCAN optical spectrum in VASP, 4 runs (101 to 104 atoms): 640 to 1,254 s each on 16 vCPUs (AMD EPYC, Intel Xeon).", "r²SCAN response to a field in VASP (again, by damped steps, as the Born charges had missed their sum rule) (101 atoms): 2,585 s on 16 vCPUs (Intel Xeon)."]}